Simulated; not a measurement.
{"formula": "Ti3CuC", "space_group": "Cmcm", "property": "optical response and colour of a metal", "method": {"name": "r²SCAN", "program": "dft", "known_error": "In our tests on 21 metals, its reflectance near 633 nm missed the measured one by 4 percentage points in the median, but by 19 to 28 in copper, TiN and AuAl₂, and in an earlier test by 38 in VN."}, "notes": ["The spectrum is that of independent particles, without local fields or spin–orbit coupling. The free electrons' damping isn't calculated, but taken as 0.1 eV. The transitions between bands are smeared by 0.1 eV, and their lifetimes, which would smooth peaks and dips, are left out.", "A reflectance is a flat surface's at normal incidence, and the colour is that of its mirror reflection in daylight. They and ε are means over polarisations. The film is free-standing and has that mean ε, and the sunlight is AM1.5G. The sphere is far smaller than the wavelength, and a value for a range is a mean over photon energy. The dip is the lowest clear local minimum from 390 to 750 nm, and its place is only rough.", "r²SCAN puts the filled d bands of Cu too high, so any transitions from them begin too low, in a true metal by some tenths of an eV.", "The lowest plasmon is taken as the first energy at which ε₁ rises through zero with an ε₂ under 2, or under 5 if that zero is sharp. The strongest peak of energy loss can lie far higher. Over 8 eV ε₁ often grazes zero, so the plasmon can be many eV wide, and another zero could have counted. Its energy hasn't been tested against measurement."], "values": {"unscreened_plasma_energy_of_free_electrons_eV": 2.7, "least_unscreened_plasma_energy_over_polarisations_eV": 2.19, "polarisation_of_plasmon_and_onset": "along a", "lowest_plasmon_eV": 15.21, "interband_onset_eV": null, "reflectance_percent": {"450 nm": 40, "550 nm": 44, "633 nm": 50, "650 nm": 52}, "permittivity_at_633_nm": {"ε1": -1.5, "ε2": 13}, "dip_in_reflectance": {"wavelength_nm": 440, "reflectance_percent": 40}, "interband_ε2": {"0.5 eV": 59, "0.75 eV": 43, "1 eV": 40, "1.25 eV": 35, "1.5 eV": 26, "2 eV": 13, "3 eV": 13, "5 eV": 9.1}, "plasmonic_quality_−ε1/ε2_at_633_nm": 0.11, "colour_CIELAB": {"L*": 73, "a*": 3, "b*": 5, "C*": 6}, "sunlight_absorbed_by_an_opaque_piece_percent": 46, "daylight_through_a_10_nm_film_percent": 34, "width_of_hyperbolic_range_eV": 0.0, "absorption_of_a_small_sphere_in_water_um2_per_um3": {"400 to 700 nm": 17, "700 to 1350 nm": 5.0}, "mean_interband_ε2_from_800_to_2500_nm": 39}, "structure": {"cell": {"a": 3.086, "b": 10.588, "c": 8.284}, "sites": [["Ti", "4c", 0, 0.053, 0.25], ["Ti", "8f", 0, 0.3721, 0.0541], ["Cu", "4c", 0, 0.7495, 0.25], ["C", "4a", 0, 0, 0]], "relaxed_in": "r²SCAN", "starting_structure": "a calculated one from the Alexandria database"}, "ground_state": {"method": "r²SCAN", "program": "dft", "energy_above_hull_meV_per_atom": 16, "magnetic_order": "none"}, "notes_on_the_results": {"notes": ["The free electrons' plasma energy is 2.70 eV (3.2 along a, 2.2 along b and 2.6 along c). The plasmon is given for light polarised along a, where the crystal conducts best. That polarisation's ε₁ first rises through zero at 1.00 eV, but with an ε₂ of 39 that is too damped to count as a plasmon. The lowest zero that is sharp, or has little loss, is the plasmon at 15.21 eV.", "Up to 8 eV, the mean ε₂ of the transitions between bands has a local peak of 15 at 3.6 eV. For light polarised along a, the ε₂ of the transitions between bands is already over 1 at 0.3 eV, the lowest energy that is looked at, so no onset is given. A clear window, in which it stays under 1 just above the plasmon, is looked for only where the plasmon lies under 5 eV.", "At 633 nm, by axis, ε is 2.1 + 13i along a, −1.9 + 15i along b and −4.8 + 12i along c. Depending on the polarisation, it reflects 44% along a, 51% along b and 55% along c, a contrast of 12 points by the unrounded values.", "The absorption of a small sphere of it in water has no strong, clear peak between 0.5 and 5 eV, but rises to 54 μm² per μm³ by 5 eV. The sphere's plasmon needs ε₁ near −3.5 and a small ε₂.", "From 3.65 eV to 5.20 eV, ε₁ is negative for one polarisation and positive for another, and that is the widest of several such stretches. But to count as hyperbolic it has to be larger in size than ε₂ in both, and no such range is 0.05 eV wide. Within that stretch it comes nearest at 4.54 eV, where ε is −2.9 + 11i along a, −0.48 + 13i along b and 2.5 + 9.3i along c."]}, "run_times": {"this_property": ["r²SCAN single point with independent-particle optics (10 atoms, 432 k-points, 216-point k-mesh for the optics, 135 bands, k·p interpolation between the k-points): 82 s on 4 vCPUs (AMD EPYC)."]}}